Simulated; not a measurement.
{"formula": "KSb", "space_group": "P2_1/c", "property": "relaxed structure and ground state", "method": {"name": "PBE", "program": "VASP 6.6.1", "in_general": "The crystal is relaxed with density functional theory in VASP, a plane-wave PAW code, using PBE, a GGA functional, with spin. DFT starts from a learned potential's guess (PET-MAD or PET-OMat) where that lies near the starting structure, and from the starting structure too where the guess goes far. A few collinear magnetic orders are tried wherever a moment survives, and the relaxation keeps the starting symmetry unless such an order lowers it. All this is at 0 K, for perfectly ordered crystals, without zero-point energy, spin–orbit coupling, a Hubbard U or long-range dispersion forces. VASP gives the energies, forces and stresses, and our own optimiser moves the atoms and the cell, with the stress corrected for the finite cutoff."}, "structure": {"cell": {"a": 7.282, "b": 7.082, "c": 13.562, "beta": 114.92}, "sites": [["K", "4e", 0.2195, 0.1005, 0.33], ["K", "4e", 0.2436, 0.6667, 0.5346], ["Sb", "4e", 0.3219, 0.167, 0.6232], ["Sb", "4e", 0.3221, 0.5991, 0.2865]], "relaxed_in": "PBE", "starting_structure": "a measured one from the Crystallography Open Database", "before_relaxation": {"space_group": "P2_1/c", "cell": {"a": 7.156, "b": 6.917, "c": 13.355, "beta": 115.17}, "sites": [["K", "4e", 0.2189, 0.101, 0.3318], ["K", "4e", 0.2395, 0.6668, 0.5317], ["Sb", "4e", 0.3191, 0.1662, 0.6231], ["Sb", "4e", 0.3222, 0.6009, 0.2865]]}}, "values": {"volume_Å3_per_atom": 39.64, "density_g_per_cm3": 3.37, "formation_energy_eV_per_atom": -0.443, "band_gap_eV": 0.66, "least_direct_gap_eV": 0.68, "magnetic_order": "none"}, "measured": ["Measured at an unlisted temperature: a = 7.156 Å, b = 6.917 Å, c = 13.355 Å and β = 115.17° (Zeitschrift für Kristallographie 155, 307, 1981; COD 8103558). The relaxed volume is 6.0% larger. In the measured cell, the relaxed fractional coordinates put every atom within 0.04 Å of its measured place."], "notes_on_the_results": {"notes": ["Relaxed KSb: space group P2_1/c, 16 atoms in the primitive cell, 39.64 Å³ per atom, 3.37 g/cm³", "Neighbours: K1 has 6 Sb at 3.58 to 3.75 Å and 3 K (1 at 3.91, 1 at 4.09 and 1 at 4.50 Å) [1 more Sb at 4.25 Å]. K2 has 7 Sb at 3.60 to 4.38 Å and 4 K at 3.91 to 4.50 Å [1 more Sb at 4.66 Å]. Sb1 has 2 Sb at 2.88 and 2.91 Å (110° apart) and 6 K at 3.59 to 3.94 Å [1 more K at 4.38 Å]. Sb2 has 2 Sb at 2.88 and 2.91 Å (114° apart) and 6 K at 3.58 to 3.73 Å [1 more K at 4.25 Å].", "Formation energy: −0.443 eV per atom, from bcc K (space group Im-3m) and rhombohedral Sb (space group R-3m).", "Magnetism: no moments survive from a start with parallel spins.", "Band gap (PBE): 0.66 eV, indirect, from a point near k = (0.13, 0, 0.25) to a point near k = (0.24, 0, −0.04). At their nearest, the two edges' k-points lie 0.14 Å⁻¹ apart. The least direct gap is 0.68 eV, at a point near k = (0.24, 0, −0.04). Here k is in the reciprocal axes of the conventional cell."]}, "run_times": {"this_calculation": ["VASP, PBE single point (16 atoms, 12 k-points, spin-polarised, light settings): 1.9 min on 32 vCPUs (AMD EPYC).", "The learned potential PET-OMat, finite-difference Hessian to precondition DFT's relaxation, 2 runs (16 atoms): 13 to 15 s each on 4 vCPUs (AMD EPYC).", "VASP, PBE relaxation, 2 runs (16 atoms, 5 steps): 5.6 min (18 k-points) and 9.5 min (36 k-points) on 32 vCPUs (Intel Xeon).", "VASP, PBE single point with band energies (16 atoms, 36 k-points, bands at 92 k-points): 8.7 min on 32 vCPUs (Intel Xeon).", "Together these used 14 vCPU-hours."]}}